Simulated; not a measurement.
{"formula": "Cu2In", "space_group": "P6_3/mmc", "property": "surface energy and work function", "of": {"face": "(2 1 -3 1)", "termination": "half a plane of Cu, with In at 0.12 Å beneath it as cut"}, "method": {"name": "r²SCAN on a slab", "program": "dft", "known_error": "In our r²SCAN tests, work functions were 0.2 eV too low on average and up to 0.7 (37 faces of 16 crystals), and five elements' mean surface energies within 21% of measurement; compounds' are untested."}, "notes": ["The surface stress is rough: in our test on one face of a metal, it went from 0.8 to 1.9 N/m with the mesh and the thickness.", "The cut leaves half of one plane on each side, and a face that ends in a whole plane can have very different values.", "The cut breaks 35.9 Cu–In (2.54 to 2.87 Å) and 21.8 Cu–Cu (2.66 to 2.87 Å) bonds per nm², for the two new faces together.", "The slab is bare and stoichiometric. A learned potential (PET-OMat) chose its cut and starting positions, from which r²SCAN relaxed it, with its middle held. A reconstruction may have been missed, and no other thickness was tried.", "The remaining notes are on the crystal's structure and ground state.", "A real form can lie above another if it is made at high pressure or temperature. DFT can also misrank two forms, as r²SCAN puts rutile above anatase, and hcp Co above bcc."], "caution": "Some of these results are doubtful; see the notes after them.", "structure": {"cell": {"a": 4.405, "c": 5.31}, "sites": [["Cu", "2a", 0, 0, 0], ["Cu", "2c", "1/3", "2/3", 0.25], ["In", "2d", "1/3", "2/3", 0.75]], "relaxed_in": "r²SCAN", "starting_structure": "a calculated one from the Materials Project", "slab": {"atoms": 96, "thickness_A": 11.1, "surface_cell": {"a": 9.3, "b": 13.8, "gamma": 89.2}}}, "values": {"surface_energy_J_per_m2": null, "work_function_eV": 4.36, "tensile_surface_stress_averaged_over_directions_N_per_m": 2.2, "outer_atoms_move_out_from_slab_middle_A": {"Cu": -0.34}}, "ground_state": {"method": "r²SCAN", "program": "dft", "energy_above_hull_meV_per_atom": 104, "magnetic_order": "none"}, "notes_on_the_results": {"notes": ["Relaxed in a learned potential, the crystal would itself distort in this face's cell. That may have lowered the surface energy by up to 0.09 J/m², so it isn't given as a value. The slab's free planes may have distorted too, so its other values are less sure.", "Relaxing forms new Cu–Cu bonds of 2.50 Å in place of severed ones.", "It moves Cu atoms by up to 1.4 Å, so the values are of a face that has rearranged, and may no longer end as it was cut.", "Another cut of this face gives 0.85 J/m², as the mean of its two sides.", "The remaining notes are on the crystal's structure and ground state.", "Another structure of this formula, one from Alexandria in space group Fd-3m, lies 102 meV per atom below the crystal."]}, "run_times": {"this_property": ["The learned potential PET-OMat, first guess at the structure, which DFT may not use (6 atoms): 13 s on 4 vCPUs (AMD EPYC).", "The learned potential PET-OMat, screening and relaxations of candidate slabs, 4 runs (at most 112 atoms): from 84 s (1 face) to 7.2 min (13 faces) on 16 vCPUs, summing to 12 min.", "r²SCAN relaxation in a fixed cell, 6 runs (cell with vacuum): from 18 min (48 atoms, 24 k-points, 4 steps) to 3.5 h (96 atoms, 15 k-points, 13 steps) on 16 vCPUs, summing to 6.6 h.", "r²SCAN single point, 9 runs: from 61 s (6 atoms, 2,256 k-points) to 8.7 min (48 atoms, 55 k-points, cell with vacuum) on 16 vCPUs, summing to 37 min.", "r²SCAN single point, 2 runs (96 atoms, cell with vacuum): 10 min (24 k-points) and 20 min (32 k-points) on 32 vCPUs (AMD EPYC).", "Together these used 134 vCPU-hours.", "These runs were for 6 cuts of its faces together."]}}